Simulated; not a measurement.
{"formula": "LiBO2", "space_group": "P2_1/c", "property": "relaxed structure and ground state", "method": {"name": "B3LYP", "program": "dft", "in_general": "The crystal is relaxed with density functional theory in a plane-wave PAW code, using B3LYP, a hybrid functional that was fitted to molecules, with a fifth of exact exchange, with spin. DFT starts from a learned potential's guess (PET-MAD or PET-OMat) where that lies near the starting structure, and from the starting structure too where the guess goes far. A few collinear magnetic orders are tried wherever a moment survives, and the relaxation keeps the starting symmetry unless such an order lowers it. All this is at 0 K, for perfectly ordered crystals, without zero-point energy, spin–orbit coupling, a Hubbard U or long-range dispersion forces. Here r²SCAN relaxes each crystal first and searches its magnetic orders. B3LYP then relaxes it again on a coarser k-mesh, and its energy is corrected to the usual mesh by the change that r²SCAN shows between the two. In HSE06, where we tested it, that leaves an error of about 2 meV per atom in an insulator, and up to 20 in a metal. Where both functionals give a crystal no moments and a gap of over 0.15 eV, and r²SCAN shows that the coarser mesh displaces its structure, that is corrected in the same way."}, "values": {"volume_Å3_per_atom": 9.72, "density_g_per_cm3": 2.12, "formation_energy_eV_per_atom": -2.645, "band_gap_eV": 7.33, "least_direct_gap_eV": 7.33, "magnetic_order": "none"}, "structure": {"cell": {"a": 5.641, "b": 4.376, "c": 6.678, "beta": 109.36}, "sites": [["Li", "4e", 0.0597, 0.2127, 0.1444], ["B", "4e", 0.3729, 0.6804, 0.2203], ["O", "4e", 0.1382, 0.7209, 0.665], ["O", "4e", 0.4127, 0.1379, 0.7326]], "relaxed_in": "B3LYP", "starting_structure": "a measured one from the Crystallography Open Database", "before_relaxation": {"space_group": "P2_1/c", "cell": {"a": 5.838, "b": 4.348, "c": 6.449, "beta": 115.12}, "sites": [["Li", "4e", 0.0678, 0.2131, 0.1563], ["B", "4e", 0.3767, 0.6735, 0.228], ["O", "4e", 0.1452, 0.7259, 0.6831], ["O", "4e", 0.4154, 0.145, 0.7408]]}}, "measured": ["Measured at an unlisted temperature: a = 5.838 Å, b = 4.348 Å, c = 6.449 Å and β = 115.12° (Zachariasen, Acta Crystallographica 17, 749, 1964; COD 2310701). The relaxed volume is 4.9% larger. In the measured cell, the relaxed fractional coordinates put every atom within 0.11 Å of its measured place."], "notes_on_the_results": {"notes": ["Relaxed LiBO₂: space group P2_1/c, 16 atoms in the primitive cell, 9.72 Å³ per atom, 2.12 g/cm³", "Neighbours: Li has 5 O (4 at 1.94 to 2.00 and 1 at 2.51 Å). B has 3 O (1 at 1.32, 1 at 1.39 and 1 at 1.41 Å). O1 has 1 B at 1.32 Å and 4 Li (3 at 1.94 to 2.00 and 1 at 2.51 Å). O2 has 2 B at 1.39 and 1.41 Å (133° apart) and 1 Li at 1.99 Å. The shortest Li–Li distance is 2.60 Å and Li–B 2.64 Å.", "Formation energy: −2.645 eV per atom, from bcc Li (space group Im-3m), α-rhombohedral B (space group R-3m) and O₂ molecules.", "Magnetism: no moments.", "r²SCAN had relaxed the crystal to 9.21 Å³ per atom.", "Band gap (B3LYP): 7.33 eV, direct, at Γ. On this structure r²SCAN's gap is 5.79 eV, and direct."]}, "run_times": {"this_calculation": ["r²SCAN single point, 3 runs (16 atoms): from 3 s (24 k-points) to 9 s (294 k-points) on 4 vCPUs, summing to 18 s.", "r²SCAN single point (16 atoms, 252 k-points): 7 s on 16 vCPUs (Intel Xeon).", "r²SCAN relaxation (16 atoms, 72 k-points, 6 steps): 7 s on 4 vCPUs (AMD EPYC 9R45).", "B3LYP relaxation, 2 runs (16 atoms, 24 k-points): 10 s (2 steps) and 25 s (9 steps) on 16 vCPUs.", "r²SCAN single point with band energies (16 atoms, 60 k-points, bands at 135 k-points): 4 s on 16 vCPUs (AMD EPYC).", "r²SCAN single point with band energies (16 atoms, 60 k-points, bands at 5 k-points): 7 s on 4 vCPUs (Intel Xeon).", "B3LYP single point with band energies (16 atoms, 36 k-points, bands at 2 k-points): 24 s on 16 vCPUs (Intel Xeon).", "Together these used 21 vCPU-minutes."]}}